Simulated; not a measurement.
{"formula": "La8Mg2Ag", "space_group": "C2/m", "property": "electric field gradients and quadrupole couplings", "method": {"name": "r²SCAN", "program": "dft", "known_error": "In our tests on 74 crystals, 83 quadrupole couplings of various elements lay typically 10% from the measured ones, and within 25% four times in five, though small ones can be far off."}, "notes": ["The gradients are for atoms at rest. Vzz is the tensor's principal value of largest size. A coupling is the size of eQVzz/h, for the isotope's tabulated quadrupole moment Q (Stone, IAEA, INDC(NDS)-0833, 2021). A site's number counts its element's sites in the structure's order."], "caution": "Some of these results are doubtful; see the notes after them.", "values": {"sites": {"La1": {"Vzz_1e21_V_per_m2": 6.94, "asymmetry": 0.18, "Vzz_axis": "along b", "isotope": "139La", "quadrupole_coupling_size_MHz": 34.6, "highest_NQR_line_MHz": 7.39}, "La2": {"Vzz_1e21_V_per_m2": 14.8, "asymmetry": 0.72, "Vzz_axis": "along b", "isotope": "139La", "quadrupole_coupling_size_MHz": 73.6, "highest_NQR_line_MHz": 14.9}, "La3": {"Vzz_1e21_V_per_m2": 4.91, "asymmetry": 0.25, "Vzz_axis": "along c", "isotope": "139La", "quadrupole_coupling_size_MHz": 24.5, "highest_NQR_line_MHz": 5.21}, "La4": {"Vzz_1e21_V_per_m2": -10.5, "asymmetry": 0.31, "Vzz_axis": "towards a neighbouring Mg", "isotope": "139La", "quadrupole_coupling_size_MHz": 52.5, "highest_NQR_line_MHz": 11.1}, "Mg": {"Vzz_1e21_V_per_m2": 0.15, "asymmetry": 0.71, "isotope": "25Mg", "quadrupole_coupling_size_MHz": 0.702, "highest_NQR_line_MHz": 0.195}, "Ag": {"Vzz_1e21_V_per_m2": -1.78, "asymmetry": 0.71}}}, "structure": {"cell": {"a": 17.081, "b": 5.636, "c": 9.016, "beta": 121.52}, "sites": [["La", "4i", 0.0867, 0, 0.4373], ["La", "4i", 0.1784, 0, 0.9483], ["La", "4i", 0.3668, 0, 0.8228], ["La", "4i", 0.4271, 0, 0.2796], ["Mg", "4i", 0.2708, 0, 0.3901], ["Ag", "2a", 0, 0, 0]], "relaxed_in": "r²SCAN", "starting_structure": "a calculated one from the Alexandria database"}, "ground_state": {"method": "r²SCAN", "program": "dft", "energy_above_hull_meV_per_atom": 50, "magnetic_order": "none"}, "notes_on_the_results": {"notes": ["At Mg and Ag, a coarser mesh of k-points may change the gradient by up to a quarter, or by 0.04 × 10²¹ V/m² where it is small."]}, "run_times": {"this_property": ["r²SCAN single point with electric field gradients, 2 runs (11 atoms): 13 s (240 k-points) and 25 s (560 k-points) on 16 vCPUs (AMD EPYC)."]}}